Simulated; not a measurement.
{"formula": "Co6Sn4B", "space_group": "P6_3/mmc", "property": "surface energy and work function", "of": {"face": "(1 0 -1 2)", "termination": "half a plane of Co2Sn4, with 2 Co at 0.56 Å beneath it as cut"}, "method": {"name": "r²SCAN on a slab", "program": "dft"}, "notes": ["The cut leaves half of one plane on each side, and a face that ends in a whole plane can have very different values.", "The cut breaks 28.4 Co–Sn (2.59 to 2.68 Å), 14.2 Co–Co (2.61 to 2.81 Å), 4.7 Sn–Sn (3.04 Å) and 2.4 Co–B (1.93 Å) bonds per nm², for the two new faces together.", "The slab is bare and stoichiometric. A learned potential (PET-OMat) chose its cut and starting positions, from which r²SCAN relaxed it.", "The values leave out spin–orbit coupling.", "The remaining notes are on the crystal's structure and ground state.", "r²SCAN puts the magnetic metals Cr, Fe and Co too low in energy beside many of their compounds, so one that has been made can seem unstable, most of all where that element is among its competing phases. r²SCAN puts grey tin, the reference for Sn, about 0.1 eV per atom too far below white tin, the metal (against the real difference in Mehl et al., arXiv:2010.07168). So a metal's formation energy can be about 0.1 eV too high for each Sn atom, as our fit to measured intermetallics also finds, with a wide scatter. That changes its energy above the hull only where elemental Sn is a competing phase."], "caution": "Some of these results are doubtful; see the notes after them.", "structure": {"cell": {"a": 5.27, "c": 13.141}, "sites": [["Co", "12k", 0.1683, 0.3366, 0.0897], ["Sn", "2b", 0, 0, 0.25], ["Sn", "2c", "1/3", "2/3", 0.25], ["Sn", "4f", "1/3", "2/3", 0.579], ["B", "2a", 0, 0, 0]], "relaxed_in": "r²SCAN", "starting_structure": "a guess, made by putting other elements into another crystal's structure, and relaxing or resizing it with learned potentials", "slab": {"atoms": 88, "thickness_A": 15.0, "surface_cell": {"a": 5.28, "b": 16.0, "gamma": 90.0}}}, "values": {"surface_energy_J_per_m2": null, "work_function_eV": null}, "ground_state": {"method": "r²SCAN", "program": "dft", "energy_above_hull_meV_per_atom": 71, "magnetic_order": "antiferromagnetic"}, "notes_on_the_results": {"notes": ["The slab, or the cell that it's set against, may not have kept the crystal's state of spins and orbitals. So its figures are unreliable, and none is given as a value.", "The remaining notes are on the crystal's structure and ground state.", "DFT often gives a metal weak moments that the real one lacks, so this one's may not be real."], "on_the_method": {"known_error": "None applies, since it gives no value."}}, "run_times": {"this_property": ["The learned potential PET-OMat, first guess at the structure, which DFT may not use (44 atoms): 10 s on 4 vCPUs (Intel Xeon).", "The learned potential PET-OMat, screening and relaxations of candidate slabs, 3 runs (at most 96 atoms): from 54 s (1 face) to 94 s (4 faces) on 16 vCPUs, summing to 3.9 min.", "r²SCAN relaxation in a fixed cell, 5 runs (spin-polarised, cell with vacuum): from 3.2 min (44 atoms, 28 k-points, 5 steps) to 16 min (88 atoms, 21 k-points, 6 steps) on 16 vCPUs (Intel Xeon), summing to 49 min.", "r²SCAN single point, 8 runs (spin-polarised): from 4.1 min (44 atoms, 66 k-points, cell with vacuum) to 19 min (88 atoms, 44 k-points, cell with vacuum) on 16 vCPUs, summing to 60 min.", "Together these used 30 vCPU-hours.", "These runs were for 5 cuts of its faces together."]}}